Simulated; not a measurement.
{"formula": "AlSiSe3", "space_group": "P-31m", "property": "point defect", "of": {"defect": "As on Se's site"}, "method": {"name": "HSE06 supercell at one k-point, with the atoms held where r²SCAN+rVV10 left them after a search in PBEsol, and corrected for its size", "program": "VASP 6.6.1, with our DFT code for the band gap and the permittivities, and pydefect 0.10.1 for the correction"}, "notes": ["Charges from +1 to −1 were calculated, in a supercell of 60 atoms whose images lie 10.9 Å apart. There, at one mean-value k-point, away from Γ, VASP relaxed ten defect structures with PBEsol, and then, with r²SCAN+rVV10, the best at each charge that the defect held. A relaxation stops, often at its first step in the second functional, once it is predicted to gain under 4 meV more in the first or 8 meV in the second, and that gain is counted. One that runs out of steps may have up to 50 meV left. The size correction (after Kumagai and Oba) uses a static permittivity of 5.2 to 13.8 by axis.", "Only the nearest neighbours are listed, so longer bonds may be left out.", "The remaining notes are on the crystal's structure and ground state.", "The gap in r²SCAN+rVV10 is typically 20 to 30% too narrow, by our tests."], "caution": "Some of these results are doubtful; see the notes after them.", "values": {"host_band_gap_eV": 2.51, "stable_charges": [1, 0, -1], "transition_levels": [{"charges": "+1/0", "above_valence_band_eV": 0.78, "below_conduction_band_eV": 1.74}, {"charges": "0/-1", "above_valence_band_eV": 0.95, "below_conduction_band_eV": 1.56}]}, "structure": {"cell": {"a": 6.278, "c": 6.681}, "sites": [["Al", "2c", "1/3", "2/3", 0], ["Si", "2e", 0, 0, 0.1672], ["Se", "6k", 0.3541, 0, 0.2447]], "relaxed_in": "r²SCAN+rVV10", "starting_structure": "a calculated one, made by putting other elements into a structure from the Materials Project or the Crystallography Open Database and relaxing it with the learned potential PET-OMat"}, "ground_state": {"method": "r²SCAN+rVV10", "program": "our DFT code", "energy_above_hull_meV_per_atom": 1, "magnetic_order": "none"}, "notes_on_the_results": {"notes": ["VASP then ran HSE06 on three of the defect's structures and on the perfect cell, with the atoms held. Those are the states that were stable in r²SCAN or might become so, and the hybrid hasn't tested any other charge. The valence-band top is the perfect cell's highest level, moved by r²SCAN's step from its k-point to the true top, and the gap of 2.5 eV is HSE06's by our DFT code.", "As the Fermi level rises through the gap, the defect's charge goes from +1 to 0, then −1. (+1/0) lies 0.78 eV above the valence-band top and 1.74 eV below the conduction-band bottom. (0/−1) lies 0.95 eV above the valence-band top and 1.56 eV below the conduction-band bottom.", "Counting from the valence-band top, the study from r²SCAN+rVV10's energies, in the same gap, has (+1/0) at 0.72 eV; (0/−1) at 1.00 eV.", "At a charge of −1, it has 1 Si at 2.28 Å and 2 Al at 2.51 Å, where Se had 1 Si at 2.28 Å and 2 Al at 2.61 Å. At a charge of 0, with one unpaired electron and 54% of the atoms' spin on one As, it has 1 Si at 2.34 Å and 1 Al at 2.60 Å, where Se had 1 Si at 2.28 Å and 2 Al at 2.61 Å (of which 1 Al is now 2.90 Å away). At a charge of +1, it has 1 Al at 2.48 Å, 1 Se at 2.54 Å and 1 Si at 2.57 Å, where Se had 1 Si at 2.28 Å and 2 Al at 2.61 Å (of which 1 Al is now 3.91 Å away), and lies 1.2 Å off the site.", "The charge 0 is stable by only 0.08 eV, which is within this method's error, so it may not be stable at all. HSE06 often makes so wide a gap too narrow, by a few tenths of an eV or, in the widest, by over 2 eV, so levels may lie further from one edge or both than is given, and one just inside the true gap may be missed."], "on_the_method": {"known_error": "Only two deep acceptors' levels were checked, which were 0.06 and 0.13 eV deeper than measured."}}, "run_times": {"this_property": ["Our DFT code, r²SCAN single point, 2 runs (10 atoms): 6 s (4×4×4 k-mesh) and 8 s (192 k-points) on 4 vCPUs.", "Our DFT code, r²SCAN single point with band energies, 3 runs (10 atoms, 4×4×4 k-mesh): from 7 s (bands at 36 k-points) to 23 s (bands at 54 k-points) on 4 vCPUs, summing to 46 s.", "Our DFT code, HSE06 single point with band energies (10 atoms, 4×4×4 k-mesh, bands at 3 k-points): 48 s on 16 vCPUs (AMD EPYC).", "Our DFT code, r²SCAN single point with band energies (10 atoms, 96 k-points, bands at 4 k-points): 12 s on 4 vCPUs (Intel Xeon).", "Our DFT code, r²SCAN DFPT Γ-point phonons, permittivity and Born charges with their ground state (10 atoms, 81 k-points, 375-point k-mesh for the density and further k-points of its own for the field's response): 44 s on 16 vCPUs (AMD EPYC).", "pydefect, finite-size charge corrections, 11 runs: 2 to 3 s each on 4 vCPUs, summing to 24 s.", "Its runs, timed or not, include those on the perfect crystal, and the semilocal search for the defect's structures."]}}